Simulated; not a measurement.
{"material": "rutile TiO₂ with 1 Sc for Ti and 1 Ta for Ti in 8 formula units, in the lowest arrangement found, stress-free", "wanted": "its energy against competing phases", "series": ["rutile TiO₂ with 1 M for Ti and 1 Ta for Ti in 8 formula units, in the lowest arrangement found, stress-free: M changes", "rutile TiO₂ with 1 Sc for Ti in 8 formula units, made neutral, in the lowest arrangement found, stress-free: what makes it neutral changes", "rutile TiO₂ with 1 Sc for Ti and 1 M for Ti in 8 formula units, in the lowest arrangement found, stress-free: M changes", "rutile TiO₂ with n times 1 Sc for Ti and 1 Ta for Ti, in the lowest arrangement found, stress-free: the share changes"], "method": "Plane-wave PAW DFT in VASP 6.6.1 (a patched build, r10), at 0 K and without spin, in a neutral periodic cell, Ti₆ScTaO₁₆. It has a cutoff of 600 eV, mostly the GW potentials, a correction for Pulay stress, and 16 k-points, moved a quarter of a step off Γ. The learned potential PET-MAD relaxed all 4 distinct arrangements of the added and missing atoms. It then searched for distortions from 37 shaken starts, and PBEsol relaxed its lowest 3 minima and went on from the lowest. As the cell repeats, its added Sc and Ta atoms form endless rows of sites under 4.7 Å apart. Each functional relaxed the atoms and the lattice itself, and went on downhill wherever a vibration at Γ was unstable, alone or with a strain, whose stiffness was taken from the learned potential. So only distortions with this cell's period were tried. Each other phase has its own search and relaxations, in a cell and on a k-mesh of its own. The α-PbO₂-type cell had no test of its vibrations in DFT. HSE06's energies are for the r²SCAN+rVV10 structures, as PBEsol's on a fine k-mesh plus the hybrid's change from it on a coarse one.", "definitions": "A formula unit is that of the undoped host, TiO₂, with its share of any added or missing atoms. Energies have no zero-point or thermal part, and no surfaces. A cell's framework is the bonds of the cations on Ti's sites, up to 1.3 times each one's mean length. The cell counts as its phase while it keeps most of the ideal framework's bonds, gains few others, and keeps roughly its shape, so it may be tilted, distorted, or rebuilt around a dopant. Coordinations are Hoppe's effective ones.", "known_errors": ["Against measurements, where the first method is judged by marks that were set beforehand.", "The enthalpy from undoped rutile to anatase, brookite and α-PbO₂-type TiO₂, in r²SCAN+rVV10, PBEsol, the LDA and HSE06: 3 changes are off by 169%, 287%, 240% and 305% of their mean size (mark 50%); the sign is right in 0, 0, 0 and 0 of 3 (mark 100%). That misses.", "Every method here puts undoped anatase, brookite and α-PbO₂-type TiO₂ below rutile, though all three are measured to lie above it.", "In four cases, finer k-meshes moved these energies by up to 1.5 meV per formula unit (6% of that difference), and HSE06's by up to 4 meV (1% of that one).", "A doped cell is one arrangement, and not an average over them. So the arrangement, and the cell's shape, can decide the sign of a change, and of a trend with the share.", "The learned potential slightly favours polar forms. Of the first 135 cells that were searched again from another seed, two ended lower, by 1 and 4 meV per formula unit. "], "the anatase phase's energy over the rutile one's, in meV per formula unit": {"r²SCAN+rVV10": -1.6, "PBEsol": -61.1, "LDA": -34.8, "HSE06": -88.9, "methods_agree_on_the_sign": "yes"}, "the α-PbO₂-type phase's energy over the rutile one's, in meV per formula unit": {"r²SCAN+rVV10": -33.6, "PBEsol": -27.1, "LDA": -36.3, "HSE06": -14.8, "methods_agree_on_the_sign": "yes"}, "changes": {"from": "rutile TiO₂, stress-free", "the anatase phase's energy over the rutile one's, in meV per formula unit": {"r²SCAN+rVV10": 2.7, "PBEsol": 1.7, "LDA": -0.2, "HSE06": 2.4, "methods_agree_on_the_sign": "too close to tell"}, "the α-PbO₂-type phase's energy over the rutile one's, in meV per formula unit": {"r²SCAN+rVV10": -7.0, "PBEsol": -4.7, "LDA": -7.8, "HSE06": -8.6, "methods_agree_on_the_sign": "yes"}}, "each_phase_in_r²SCAN+rVV10": {"rutile": {"space_group": "Cm", "a_b_c_A": [4.633, 4.633, 2.998], "volume_per_formula_unit_A3": 32.17, "mean_bond_A_and_coordination": {"Ti": [1.954, 5.8], "Sc": [2.072, 6.0], "Ta": [1.979, 6.0]}, "framework's_bonds": {"ideal": 48, "lost": 0, "new": 0}, "largest_shift_from_an_ideal_site_A": 0.13, "HSE06_gap_eV": 3.58}, "anatase": {"space_group": "P-42m", "a_b_c_A": [3.811, 3.811, 9.705], "volume_per_formula_unit_A3": 35.24, "mean_bond_A_and_coordination": {"Ti": [1.953, 6.0], "Sc": [2.052, 5.8], "Ta": [1.963, 5.8]}, "framework's_bonds": {"ideal": 48, "lost": 0, "new": 0}, "largest_shift_from_an_ideal_site_A": 0.13, "HSE06_gap_eV": 3.66}, "α-PbO₂-type": {"space_group": "C2", "a_b_c_A": [4.598, 5.542, 4.946], "volume_per_formula_unit_A3": 31.5, "mean_bond_A_and_coordination": {"Ti": [1.938, 5.5], "Ta": [1.98, 5.7], "Sc": [2.084, 5.9]}, "framework's_bonds": {"ideal": 48, "lost": 0, "new": 0}, "largest_shift_from_an_ideal_site_A": 0.17, "HSE06_gap_eV": 4.39}}, "run_times": ["a search with the learned potential PET-MAD, 3 runs (24 atoms): 72 to 164 s each on 16 vCPUs (AMD EPYC).", "PBEsol relaxation in VASP, 14 runs (24 atoms): 75 to 930 s each on 16 vCPUs (AMD EPYC, Intel Xeon).", "PBEsol forces on displaced atoms in VASP, 13 runs (24 atoms): 607 to 1,553 s each on 16 vCPUs (AMD EPYC, Intel Xeon).", "r²SCAN+rVV10 relaxation in VASP, 4 runs (24 atoms): 361 to 1,371 s each on 16 vCPUs (AMD EPYC).", "PBEsol permittivity and Born charges by perturbation theory in VASP, 3 runs (24 atoms): 859 to 1,399 s each on 16 vCPUs (AMD EPYC, Intel Xeon).", "r²SCAN+rVV10 forces on displaced atoms in VASP, 9 runs (24 atoms): 652 to 1,283 s each on 16 vCPUs (AMD EPYC, Intel Xeon).", "r²SCAN+rVV10 relaxation under constant forces in VASP, 7 runs (24 atoms): 901 to 1,677 s each on 16 vCPUs (AMD EPYC, Intel Xeon).", "r²SCAN+rVV10 levels on a fine mesh in VASP (24 atoms): 568 s on 16 vCPUs (AMD EPYC).", "PBEsol relaxation under constant forces in VASP, 2 runs (24 atoms): 560 to 1,014 s each on 16 vCPUs (AMD EPYC).", "PBEsol levels on a fine mesh in VASP, 4 runs (24 atoms): 269 to 363 s each on 16 vCPUs (AMD EPYC, Intel Xeon).", "LDA relaxation in VASP, 3 runs (24 atoms): 87 to 633 s each on 16 vCPUs (AMD EPYC, Intel Xeon).", "LDA forces on displaced atoms in VASP, 5 runs (24 atoms): 102 to 987 s each on 16 vCPUs (AMD EPYC, Intel Xeon).", "LDA permittivity and Born charges by perturbation theory in VASP (24 atoms): 1,072 s on 16 vCPUs (Intel Xeon).", "LDA relaxation under constant forces in VASP, 2 runs (24 atoms): 544 to 974 s each on 16 vCPUs (AMD EPYC).", "LDA levels on a fine mesh in VASP (24 atoms): 237 s on 16 vCPUs (Intel Xeon).", "HSE06 single point in VASP, 3 runs (24 atoms): 775 to 1,145 s each on 32 vCPUs (AMD EPYC, Intel Xeon).", "dielectric-dependent hybrid single point in VASP (24 atoms): 924 s on 32 vCPUs (AMD EPYC).", "a search with the learned potential PET-MAD (24 atoms): 81 s on 32 vCPUs (AMD EPYC)."]}